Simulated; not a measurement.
{"material": "amorphous SiO₂/largely crystalline HfO₂ with an oxide layer of 75% Sc and 25% Ba", "family": "dipole layers between amorphous silica and largely crystalline hafnia", "design": {"dopant": "Ba", "codopant": "Sc", "share": 75}, "added_cations_1e14_per_cm2": {"Ba": 1.81, "Sc": 5.44}, "method": "Learned potentials made this structure. NEP89 quenched the two films, and PET-MAD relaxed them, and then, with every mass set to 25 u, melted the middle of the stack at 5000 K, held it at 3200 K for 4.5 ps, cooled it to 1400 K in 9 ps and then to 100 K, and relaxed it. r²SCAN at 500 eV (PAW, Γ point, dipole correction) then relaxed it for up to 12 steps, towards 0.12 eV/Å. Atoms tagged 0 stayed where the potentials put them, and those tagged 2 moved as one body. The undoped stacks' and crystalline oxides' values were calculated beforehand in the DFT code, with the same PAW files. A threshold shift is the vacuum step of a blank, which is the same stack with a layer of HfO₂, less this stack's.", "check_against_measurements": "This method missed its check: for six elements, differences between mean shifts were 0.32 V off, where 0.25 was allowed and predicting no change gives 0.44. That supports a large change's direction, and not its size. The other quantities are unchecked. No measured shift was compared for Ba. Measured with Sc alone, in other stacks: −0.05 V for a whole film of its oxide, with fixed charge taken out (Adachi et al., ECS Transactions 11(4), 157, 2007).", "limits": "There is no silicon channel, gate metal or fixed charge, and the layer was put at the interface by hand. The potentials have no explicit long-range electrostatics. PET-MAD's energies favour large dipoles more than r²SCAN's do, so it probably exaggerates differences between layers. The slab's free faces can set its gap. The melt's height is fixed by an assumed volume for each oxide, which the added thickness mostly repeats.", "note": "This is one small glass. Its step scatters from glass to glass by 0.6 to 1.2 V, depending on the layer, so only the mean of many is a prediction. A state's shares are as the DFT code divides it among the atoms, and another division would give other shares.", "zero_of_the_shifts": "The blank only adds HfO₂ to HfO₂, which should shift nothing, yet its vacuum step lies 0.26 ± 0.05 V from that of the stack with no layer, for an unknown cause. So the zero of these shifts is unsure by about that much, and those from the blank were mostly more negative than the measured ones.", "threshold_shift_of_all_cells_V": {"mean": -0.555, "standard_error": 0.081, "cells": 128, "mean_from_the_stack_with_no_layer": -0.291}, "r2SCAN": {"vacuum_step_hafnia_less_silica_eV": -0.861, "slab_gap_eV": 4.296, "highest_filled_state_shares": {"Si": 0.01, "O": 0.94, "Hf": 0.04, "Sc": 0.01, "Ba": 0.0}, "lowest_empty_state_shares": {"Si": 0.02, "O": 0.33, "Hf": 0.11, "Sc": 0.53, "Ba": 0.01}, "threshold_shift_V": -1.444, "largest_force_left_eV_per_angstrom": 0.118, "dopants": {"Ba": {"effective_coordination_number": 5.19, "oxygen_bond_angstrom": 2.648, "share_of_its_oxygens_on_Si": 0.55, "share_of_its_oxygens_on_Hf": 0.45}, "Sc": {"effective_coordination_number": 4.76, "oxygen_bond_angstrom": 2.057, "share_of_its_oxygens_on_Si": 0.48, "share_of_its_oxygens_on_Hf": 0.52}}, "Si_O_Si_bridges": 43, "oxygens_on_one_Si": 11, "O_O_bonds": 0}, "structure_from_the_learned_potentials": {"cell_angstrom": [10.5, 10.5, 29.0], "elements": "Si O Si Si Si O O Si O O Si O O O O O Si O Si O O O O Si O Si Si O O O O Si O O O Si Si Si O O O Si Si Si Si O Si O O O O O O Si O O Si O O O O O O O O O Si O O Si O O Hf Hf O O O O Hf O Hf O O O O O O O Hf O O O O Hf Hf O O O Hf Hf O O Hf Hf O O O Hf O O O O O O O Hf Hf O Hf O O O O O O O O Hf O Hf O Hf Hf O O Hf O Hf O Hf O Hf Hf O O Sc Ba O O Sc Sc O Sc O O Ba O O O O Sc Sc O", "tags": "0001010000011000011101010110001101000011101101101010110000110100111010112122212111221112112122221221222122112211222122111122111212112112212211111111111111111111111", "positions_angstrom": [[4.517, 4.554, 6.145], [3.075, 4.313, 6.838], [4.161, 9.939, 6.162], [8.228, 2.48, 10.797], [8.043, 7.101, 6.228], [4.15, 0.752, 10.211], [4.951, 3.144, 5.488], [3.866, 0.668, 8.643], [1.1, 3.578, 8.505], [8.564, 9.489, 8.593], [5.426, 1.963, 6.505], [8.278, 0.894, 10.517], [2.859, 8.401, 14.622], [9.339, 2.092, 8.233], [1.422, 2.11, 6.398], [8.844, 5.83, 5.631], [1.598, 0.598, 6.978], [7.072, 3.258, 9.923], [5.299, 10.156, 12.729], [7.927, 7.177, 12.86], [9.036, 8.365, 6.29], [4.621, 3.361, 10.732], [6.899, 2.22, 7.071], [7.825, 6.395, 14.272], [2.257, 0.732, 8.457], [5.941, 4.311, 10.454], [9.143, 10.069, 10.028], [7.51, 6.721, 7.725], [4.508, 1.939, 7.859], [8.569, 0.456, 6.336], [3.749, 9.67, 12.718], [3.699, 9.808, 14.6], [5.689, 4.797, 7.252], [5.573, 2.625, 18.319], [2.621, 10.382, 5.943], [6.006, 6.187, 8.024], [9.541, 4.578, 6.347], [8.461, 1.982, 6.852], [6.458, 9.279, 12.078], [5.77, 5.673, 9.565], [0.202, 10.269, 10.101], [9.264, 9.726, 7.126], [4.225, 1.917, 11.357], [2.82, 7.124, 15.647], [1.624, 3.633, 6.952], [2.818, 0.756, 14.512], [1.937, 1.741, 13.48], [5.227, 0.574, 5.69], [6.415, 4.85, 11.906], [0.638, 4.596, 6.087], [2.804, 2.014, 12.132], [5.017, 7.252, 7.303], [3.65, 5.81, 15.155], [7.957, 8.736, 12.451], [9.304, 4.631, 7.98], [4.519, 5.859, 5.154], [5.155, 7.275, 5.677], [0.322, 10.137, 7.171], [8.825, 8.84, 11.093], [5.358, 1.245, 12.336], [6.736, 7.377, 5.293], [5.886, 3.542, 14.158], [4.384, 8.617, 5.255], [4.37, 9.854, 7.801], [8.974, 6.792, 15.295], [9.623, 3.3, 10.429], [7.008, 3.906, 13.083], [8.979, 3.137, 5.83], [5.7, 7.92, 18.236], [10.008, 3.449, 8.865], [8.64, 1.774, 15.184], [8.204, 4.766, 13.885], [3.711, 2.948, 22.326], [1.934, 6.567, 19.565], [8.954, 1.537, 21.841], [3.713, 1.576, 23.8], [1.964, 4.066, 22.024], [0.352, 10.222, 16.289], [0.212, 2.952, 22.321], [5.426, 5.145, 18.025], [5.54, 1.244, 19.765], [2.035, 10.047, 18.265], [5.46, 1.538, 21.84], [3.709, 6.836, 23.771], [3.64, 2.639, 20.127], [0.16, 8.001, 20.182], [5.737, 10.42, 18.076], [1.966, 9.323, 22.012], [5.419, 6.523, 19.659], [7.276, 2.692, 20.192], [7.212, 4.396, 23.845], [0.287, 5.386, 19.959], [3.708, 4.394, 23.846], [0.215, 8.206, 22.292], [5.46, 5.544, 23.41], [8.96, 4.063, 22.029], [8.883, 7.893, 18.108], [3.717, 9.632, 23.83], [8.964, 0.282, 23.418], [0.07, 9.272, 18.328], [5.459, 4.064, 22.034], [0.214, 4.396, 23.839], [7.214, 8.203, 22.296], [3.806, 3.874, 18.462], [0.211, 6.836, 23.764], [5.457, 6.791, 21.818], [3.846, 0.124, 19.795], [9.026, 6.593, 19.737], [5.469, 9.321, 22.015], [1.964, 6.796, 21.814], [1.347, 6.436, 15.493], [3.333, 7.572, 17.102], [7.209, 1.578, 23.802], [0.216, 9.634, 23.83], [0.213, 1.577, 23.791], [8.967, 1.313, 19.722], [3.716, 8.204, 22.294], [7.209, 6.836, 23.773], [7.25, 3.978, 18.511], [3.622, 7.937, 19.955], [9.081, 5.232, 18.157], [8.978, 2.7, 18.209], [8.956, 6.792, 21.815], [7.218, 9.633, 23.836], [7.204, 5.47, 19.883], [3.697, 5.416, 19.862], [0.192, 0.156, 19.864], [1.963, 5.544, 23.403], [2.01, 4.908, 18.062], [7.209, 2.95, 22.327], [0.25, 2.647, 20.177], [7.291, 9.19, 18.662], [8.961, 5.544, 23.405], [3.749, 10.122, 16.306], [1.83, 2.225, 18.043], [5.466, 0.282, 23.419], [1.967, 1.54, 21.839], [0.225, 3.878, 18.539], [8.964, 9.321, 22.013], [1.967, 0.282, 23.416], [8.833, 10.432, 18.139], [2.025, 1.116, 19.778], [4.022, 9.163, 18.189], [7.303, 7.935, 20.227], [0.623, 0.826, 13.241], [5.403, 4.908, 15.71], [6.024, 1.517, 15.897], [7.182, 3.947, 16.474], [7.252, 0.14, 20.11], [8.89, 3.606, 15.598], [9.745, 0.302, 14.651], [5.359, 10.013, 14.385], [10.209, 6.406, 16.691], [8.675, 9.558, 13.627], [7.859, 2.704, 12.37], [1.258, 9.133, 11.862], [3.817, 3.521, 16.43], [0.122, 4.238, 16.403], [0.93, 7.436, 17.953], [1.638, 3.025, 14.376], [2.019, 0.736, 16.58], [2.127, 4.423, 15.707], [6.364, 6.403, 14.883]]}, "structure_after_r2SCAN": {"cell_angstrom": [10.5, 10.5, 29.0], "elements": "Si O Si Si Si O O Si O O Si O O O O O Si O Si O O O O Si O Si Si O O O O Si O O O Si Si Si O O O Si Si Si Si O Si O O O O O O Si O O Si O O O O O O O O O Si O O Si O O Hf Hf O O O O Hf O Hf O O O O O O O Hf O O O O Hf Hf O O O Hf Hf O O Hf Hf O O O Hf O O O O O O O Hf Hf O Hf O O O O O O O O Hf O Hf O Hf Hf O O Hf O Hf O Hf O Hf Hf O O Sc Ba O O Sc Sc O Sc O O Ba O O O O Sc Sc O", "tags": "0001010000011000011101010110001101000011101101101010110000110100111010112122212111221112112122221221222122112211222122111122111212112112212211111111111111111111111", "positions_angstrom": [[4.517, 4.554, 6.145], [3.075, 4.313, 6.838], [4.161, 9.939, 6.162], [8.201, 2.586, 10.811], [8.043, 7.101, 6.228], [4.084, 0.807, 10.232], [4.951, 3.144, 5.488], [3.866, 0.668, 8.643], [1.1, 3.578, 8.505], [8.564, 9.489, 8.593], [5.426, 1.963, 6.505], [8.116, 1.014, 10.452], [3.319, 8.708, 14.949], [9.339, 2.092, 8.233], [1.422, 2.11, 6.398], [8.844, 5.83, 5.631], [1.598, 0.598, 6.978], [7.095, 3.43, 9.943], [5.556, 10.435, 12.874], [8.338, 7.485, 13.034], [9.036, 8.365, 6.29], [4.619, 3.461, 10.661], [6.899, 2.22, 7.071], [8.161, 6.534, 14.32], [2.257, 0.732, 8.457], [5.941, 4.43, 10.495], [9.094, 10.255, 9.996], [7.51, 6.721, 7.725], [4.508, 1.939, 7.859], [8.569, 0.456, 6.336], [4.015, 9.946, 12.956], [4.039, 10.16, 14.82], [5.689, 4.797, 7.252], [6.032, 2.976, 18.514], [2.621, 10.382, 5.943], [6.006, 6.187, 8.024], [9.541, 4.578, 6.347], [8.461, 1.982, 6.852], [6.692, 9.481, 12.299], [5.742, 5.767, 9.577], [0.097, 10.703, 9.961], [9.264, 9.726, 7.126], [4.322, 2.021, 11.336], [3.232, 7.449, 15.97], [1.624, 3.633, 6.952], [3.1, 1.07, 14.724], [2.223, 2.04, 13.684], [5.227, 0.574, 5.69], [6.368, 4.935, 11.972], [0.638, 4.596, 6.087], [2.972, 2.12, 12.227], [5.017, 7.252, 7.303], [4.079, 6.143, 15.503], [8.239, 9.043, 12.625], [9.304, 4.631, 7.98], [4.519, 5.859, 5.154], [5.155, 7.275, 5.677], [0.322, 10.137, 7.171], [8.995, 9.132, 11.195], [5.558, 1.435, 12.209], [6.736, 7.377, 5.293], [6.131, 3.754, 14.349], [4.384, 8.617, 5.255], [4.37, 9.854, 7.801], [9.388, 6.516, 15.359], [9.633, 3.329, 10.426], [7.115, 4.064, 13.135], [8.979, 3.137, 5.83], [6.119, 8.272, 18.451], [10.008, 3.449, 8.865], [9.104, 2.206, 15.299], [8.37, 4.953, 13.754], [4.162, 3.295, 22.535], [2.388, 6.916, 19.734], [9.405, 1.884, 22.05], [4.164, 1.922, 24.009], [2.414, 4.413, 22.233], [0.728, 10.551, 16.483], [0.663, 3.298, 22.53], [5.872, 5.487, 18.203], [5.973, 1.606, 19.977], [2.44, 10.374, 18.48], [5.91, 1.884, 22.049], [4.16, 7.182, 23.98], [4.084, 2.986, 20.319], [0.586, 8.359, 20.383], [6.163, 10.776, 18.3], [2.417, 9.669, 22.221], [5.866, 6.865, 19.862], [7.702, 3.047, 20.4], [7.662, 4.743, 24.054], [0.752, 5.73, 20.163], [4.159, 4.74, 24.055], [0.665, 8.552, 22.501], [5.91, 5.891, 23.619], [9.41, 4.41, 22.238], [9.273, 8.229, 18.264], [4.168, 9.978, 24.039], [9.415, 0.628, 23.627], [0.478, 9.611, 18.536], [5.91, 4.41, 22.243], [0.664, 4.743, 24.048], [7.665, 8.549, 22.505], [4.26, 4.219, 18.664], [0.661, 7.182, 23.973], [5.908, 7.138, 22.027], [4.269, 0.48, 20.004], [9.49, 6.946, 19.937], [5.919, 9.667, 22.224], [2.414, 7.142, 22.023], [1.767, 6.757, 15.763], [3.675, 7.888, 17.459], [7.659, 1.924, 24.01], [0.666, 9.98, 24.039], [0.664, 1.924, 24.0], [9.393, 1.653, 19.949], [4.166, 8.55, 22.503], [7.659, 7.183, 23.982], [7.715, 4.322, 18.692], [4.062, 8.294, 20.186], [9.54, 5.574, 18.375], [9.416, 3.042, 18.471], [9.406, 7.139, 22.024], [7.669, 9.979, 24.044], [7.653, 5.818, 20.061], [4.147, 5.766, 20.052], [0.611, 0.492, 20.074], [2.414, 5.891, 23.612], [2.455, 5.231, 18.252], [7.659, 3.296, 22.536], [0.713, 2.981, 20.397], [7.708, 9.54, 18.89], [9.412, 5.89, 23.614], [4.16, 10.491, 16.524], [2.214, 2.543, 18.248], [5.917, 0.628, 23.628], [2.418, 1.886, 22.048], [0.669, 4.203, 18.75], [9.414, 9.668, 22.222], [2.418, 0.628, 23.625], [9.246, 10.782, 18.354], [2.434, 1.459, 19.995], [4.442, 9.531, 18.43], [7.757, 8.278, 20.433], [0.894, 1.153, 13.443], [5.821, 5.182, 15.932], [6.534, 1.826, 16.144], [7.658, 4.289, 16.625], [7.677, 0.485, 20.339], [9.331, 4.102, 15.59], [10.061, 0.614, 14.856], [5.674, 10.49, 14.521], [10.591, 6.698, 16.886], [8.916, 9.927, 13.781], [7.899, 2.836, 12.387], [1.621, 9.902, 11.554], [4.222, 3.804, 16.645], [0.542, 4.532, 16.611], [1.266, 7.74, 18.166], [2.041, 3.402, 14.475], [2.398, 1.061, 16.807], [2.539, 4.735, 15.924], [6.746, 6.666, 15.014]]}, "run_times": ["melt and quench of 2 cells with the learned potential PET-MAD, 64 runs (163 atoms): 2,089 to 5,390 s each on 4 vCPUs (AMD EPYC, Intel Xeon).", "r²SCAN relaxation, 128 runs (163 atoms): 116 to 1,160 s each on 16 vCPUs (AMD EPYC, Intel Xeon).", "HSE06 single point, 4 runs (163 atoms): 442 to 1,558 s each on 16 vCPUs (AMD EPYC, Intel Xeon)."]}